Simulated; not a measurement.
{"series": "A molecule breaks one of a surface atom's bonds (the proton's relay: none; the surface: β-Si₃N₄(0001) with 6.0 NH₂ and 6.0 NH per nm²; the site: 1; the bond: to H; the atom's end groups: H; the atom's bonds to the solid: 3)", "what_changes": "the etchant", "about": "These values are gathered from the members' own records, and the series may have further members that aren't given here. A pair of members is compared in the methods that have both. The methods disagree on it if two put it in opposite orders, each by more than any stated margin, and it's otherwise too close to tell if one is within that margin. Signs are counted likewise. A percentage is null where the mean size is within the margin. Agreement between methods doesn't show that they're right.", "quantities": [{"quantity": "the barrier from the lowest earlier minimum on the surface to the saddle, in eV", "methods_and_checks": ["Plane-wave PAW DFT on slabs in VASP 6.6.1, with no zero-point terms. A learned potential proposed the structures, r²SCAN+rVV10 converged them, and any other method is a single point on those. Where 17 saddles from the same search were set against experiments, mostly for small molecules on silicon and metals, r²SCAN+rVV10's energy from the gas was off by 0.38 eV on average (70% of their mean size), and too low in 16. Against seven measured activation energies of eliminations from silanes, halodisilanes and germanes in the gas, r²SCAN+rVV10 with zero-point terms was off by 0.18 eV on average (8%), and missed our mark on the changes between like reactions (0.28 eV off, or about 100% of their mean size). On those molecules ωB97M-V (7%) and CCSD(T) (5%) met our marks. The highest step of one atom's removal didn't predict the measured activation energies of eight whole etches of Si and SiO₂, and missed our mark. Three of those, all by halogens or their atoms, had a stage for which no path to a stable product was found, and the other five were off by 0.8 eV on average (about 80%). These checks, and any counts of repeated searches, are from calculations in our DFT code, another code. The quickest 26 of 28 steps that were searched afresh in both codes had the same sort of outcome, though in one a search found only a part of the path. Their r²SCAN+rVV10 barriers and other energies differed by a mean 0.018 eV (under 2%), and by at most 0.05 eV but for two reaction energies (0.13 and 0.28 eV), whose searches probably found different products. The other 2 weren't compared. RPBE has no dispersion term, so can put a state that dispersion binds, as it does a large adsorbed molecule, far too high. The methods' agreement is therefore also counted without it. A value “on a cluster” is a hybrid's on the slab, corrected to the named method on a cluster that is cut from it, and so isn't independent of that hybrid's."]}, {"quantity": "the largest rise on the whole way from the reactants to the products, any desorption included, in eV", "methods_and_checks": ["Plane-wave PAW DFT on slabs in VASP 6.6.1, with no zero-point terms. A learned potential proposed the structures, r²SCAN+rVV10 converged them, and any other method is a single point on those. Where 17 saddles from the same search were set against experiments, mostly for small molecules on silicon and metals, r²SCAN+rVV10's energy from the gas was off by 0.38 eV on average (70% of their mean size), and too low in 16. Against seven measured activation energies of eliminations from silanes, halodisilanes and germanes in the gas, r²SCAN+rVV10 with zero-point terms was off by 0.18 eV on average (8%), and missed our mark on the changes between like reactions (0.28 eV off, or about 100% of their mean size). On those molecules ωB97M-V (7%) and CCSD(T) (5%) met our marks. The highest step of one atom's removal didn't predict the measured activation energies of eight whole etches of Si and SiO₂, and missed our mark. Three of those, all by halogens or their atoms, had a stage for which no path to a stable product was found, and the other five were off by 0.8 eV on average (about 80%). These checks, and any counts of repeated searches, are from calculations in our DFT code, another code. The quickest 26 of 28 steps that were searched afresh in both codes had the same sort of outcome, though in one a search found only a part of the path. Their r²SCAN+rVV10 barriers and other energies differed by a mean 0.018 eV (under 2%), and by at most 0.05 eV but for two reaction energies (0.13 and 0.28 eV), whose searches probably found different products. The other 2 weren't compared. RPBE has no dispersion term, so can put a state that dispersion binds, as it does a large adsorbed molecule, far too high. The methods' agreement is therefore also counted without it. A value “on a cluster” is a hybrid's on the slab, corrected to the named method on a cluster that is cut from it, and so isn't independent of that hybrid's."]}, {"quantity": "the saddle's energy from the gas, in eV", "methods_and_checks": ["Plane-wave PAW DFT on slabs in VASP 6.6.1, with no zero-point terms. A learned potential proposed the structures, r²SCAN+rVV10 converged them, and any other method is a single point on those. Where 17 saddles from the same search were set against experiments, mostly for small molecules on silicon and metals, r²SCAN+rVV10's energy from the gas was off by 0.38 eV on average (70% of their mean size), and too low in 16. Against seven measured activation energies of eliminations from silanes, halodisilanes and germanes in the gas, r²SCAN+rVV10 with zero-point terms was off by 0.18 eV on average (8%), and missed our mark on the changes between like reactions (0.28 eV off, or about 100% of their mean size). On those molecules ωB97M-V (7%) and CCSD(T) (5%) met our marks. The highest step of one atom's removal didn't predict the measured activation energies of eight whole etches of Si and SiO₂, and missed our mark. Three of those, all by halogens or their atoms, had a stage for which no path to a stable product was found, and the other five were off by 0.8 eV on average (about 80%). These checks, and any counts of repeated searches, are from calculations in our DFT code, another code. The quickest 26 of 28 steps that were searched afresh in both codes had the same sort of outcome, though in one a search found only a part of the path. Their r²SCAN+rVV10 barriers and other energies differed by a mean 0.018 eV (under 2%), and by at most 0.05 eV but for two reaction energies (0.13 and 0.28 eV), whose searches probably found different products. The other 2 weren't compared. RPBE has no dispersion term, so can put a state that dispersion binds, as it does a large adsorbed molecule, far too high. The methods' agreement is therefore also counted without it. A value “on a cluster” is a hybrid's on the slab, corrected to the named method on a cluster that is cut from it, and so isn't independent of that hybrid's."]}, {"quantity": "the adsorption energy, in eV", "methods_and_checks": ["Plane-wave PAW DFT on slabs in VASP 6.6.1, with no zero-point terms. A learned potential proposed the structures, r²SCAN+rVV10 converged them, and any other method is a single point on those. Where 17 saddles from the same search were set against experiments, mostly for small molecules on silicon and metals, r²SCAN+rVV10's energy from the gas was off by 0.38 eV on average (70% of their mean size), and too low in 16. Against seven measured activation energies of eliminations from silanes, halodisilanes and germanes in the gas, r²SCAN+rVV10 with zero-point terms was off by 0.18 eV on average (8%), and missed our mark on the changes between like reactions (0.28 eV off, or about 100% of their mean size). On those molecules ωB97M-V (7%) and CCSD(T) (5%) met our marks. The highest step of one atom's removal didn't predict the measured activation energies of eight whole etches of Si and SiO₂, and missed our mark. Three of those, all by halogens or their atoms, had a stage for which no path to a stable product was found, and the other five were off by 0.8 eV on average (about 80%). These checks, and any counts of repeated searches, are from calculations in our DFT code, another code. The quickest 26 of 28 steps that were searched afresh in both codes had the same sort of outcome, though in one a search found only a part of the path. Their r²SCAN+rVV10 barriers and other energies differed by a mean 0.018 eV (under 2%), and by at most 0.05 eV but for two reaction energies (0.13 and 0.28 eV), whose searches probably found different products. The other 2 weren't compared. RPBE has no dispersion term, so can put a state that dispersion binds, as it does a large adsorbed molecule, far too high. The methods' agreement is therefore also counted without it. A value “on a cluster” is a hybrid's on the slab, corrected to the named method on a cluster that is cut from it, and so isn't independent of that hybrid's."], "members": [{"member": "HCl", "note": "Its own record lists a doubt. In its adsorbed complex a proton is shared or has passed to a base.", "r²SCAN+rVV10": -1.14, "CCSD(T) on a cluster": -0.98, "HSE06-D3(BJ)": -1.16, "rev-vdW-DF2": -1.06, "RPBE": -0.53, "ωB97M-V on a cluster": -1.04}, {"member": "HF", "note": "Its own record lists a doubt.", "r²SCAN+rVV10": -0.83, "CCSD(T) on a cluster": -0.72, "HSE06-D3(BJ)": -0.73, "rev-vdW-DF2": -0.77, "RPBE": -0.42, "ωB97M-V on a cluster": -0.74}, {"member": "H₂O", "note": "Its own record lists a doubt.", "r²SCAN+rVV10": -0.62, "CCSD(T) on a cluster": -0.56, "HSE06-D3(BJ)": -0.57, "rev-vdW-DF2": -0.55, "RPBE": -0.14, "ωB97M-V on a cluster": -0.56}], "agreement": {"margin": 0.03, "all methods but CCSD(T) on a cluster and RPBE and ωB97M-V on a cluster": {"on_each_member's_sign": {"agree": 3, "disagree": 0}, "on_each_pair's_order": {"agree": 3, "disagree": 0}}, "all methods": {"on_each_member's_sign": {"agree": 3, "disagree": 0}, "on_each_pair's_order": {"agree": 3, "disagree": 0}}, "HSE06-D3(BJ) against r²SCAN+rVV10": {"on_each_member's_sign": {"agree": 3, "disagree": 0}, "on_each_pair's_order": {"agree": 3, "disagree": 0}, "mean_difference": 0.0433, "mean_absolute_difference_as_percent_of_the_mean_size": 6.6, "mean_absolute_difference_in_changes_between_members_as_percent_of_their_mean_size": 23.1}, "rev-vdW-DF2 against r²SCAN+rVV10": {"on_each_member's_sign": {"agree": 3, "disagree": 0}, "on_each_pair's_order": {"agree": 3, "disagree": 0}, "mean_difference": 0.07, "mean_absolute_difference_as_percent_of_the_mean_size": 8.1, "mean_absolute_difference_in_changes_between_members_as_percent_of_their_mean_size": 3.8}, "CCSD(T) on a cluster against r²SCAN+rVV10": {"on_each_member's_sign": {"agree": 3, "disagree": 0}, "on_each_pair's_order": {"agree": 3, "disagree": 0}, "mean_difference": 0.11, "mean_absolute_difference_as_percent_of_the_mean_size": 12.7, "mean_absolute_difference_in_changes_between_members_as_percent_of_their_mean_size": 19.2}, "RPBE against r²SCAN+rVV10": {"on_each_member's_sign": {"agree": 3, "disagree": 0}, "on_each_pair's_order": {"agree": 3, "disagree": 0}, "mean_difference": 0.5, "mean_absolute_difference_as_percent_of_the_mean_size": 57.9, "mean_absolute_difference_in_changes_between_members_as_percent_of_their_mean_size": 38.5}, "ωB97M-V on a cluster against r²SCAN+rVV10": {"on_each_member's_sign": {"agree": 3, "disagree": 0}, "on_each_pair's_order": {"agree": 3, "disagree": 0}, "mean_difference": 0.0833, "mean_absolute_difference_as_percent_of_the_mean_size": 9.7, "mean_absolute_difference_in_changes_between_members_as_percent_of_their_mean_size": 7.7}}}, {"quantity": "the reaction energy, in eV", "methods_and_checks": ["Plane-wave PAW DFT on slabs in VASP 6.6.1, with no zero-point terms. A learned potential proposed the structures, r²SCAN+rVV10 converged them, and any other method is a single point on those. Where 17 saddles from the same search were set against experiments, mostly for small molecules on silicon and metals, r²SCAN+rVV10's energy from the gas was off by 0.38 eV on average (70% of their mean size), and too low in 16. Against seven measured activation energies of eliminations from silanes, halodisilanes and germanes in the gas, r²SCAN+rVV10 with zero-point terms was off by 0.18 eV on average (8%), and missed our mark on the changes between like reactions (0.28 eV off, or about 100% of their mean size). On those molecules ωB97M-V (7%) and CCSD(T) (5%) met our marks. The highest step of one atom's removal didn't predict the measured activation energies of eight whole etches of Si and SiO₂, and missed our mark. Three of those, all by halogens or their atoms, had a stage for which no path to a stable product was found, and the other five were off by 0.8 eV on average (about 80%). These checks, and any counts of repeated searches, are from calculations in our DFT code, another code. The quickest 26 of 28 steps that were searched afresh in both codes had the same sort of outcome, though in one a search found only a part of the path. Their r²SCAN+rVV10 barriers and other energies differed by a mean 0.018 eV (under 2%), and by at most 0.05 eV but for two reaction energies (0.13 and 0.28 eV), whose searches probably found different products. The other 2 weren't compared. RPBE has no dispersion term, so can put a state that dispersion binds, as it does a large adsorbed molecule, far too high. The methods' agreement is therefore also counted without it. A value “on a cluster” is a hybrid's on the slab, corrected to the named method on a cluster that is cut from it, and so isn't independent of that hybrid's."], "members": [{"member": "HCl", "note": "Its own record lists a doubt. In its adsorbed complex a proton is shared or has passed to a base.", "r²SCAN+rVV10": -1.05, "CCSD(T) on a cluster": -0.99, "HSE06-D3(BJ)": -1.0, "rev-vdW-DF2": -1.0, "RPBE": -0.65, "ωB97M-V on a cluster": -1.03}, {"member": "HF", "note": "Its own record lists a doubt.", "r²SCAN+rVV10": -1.63, "CCSD(T) on a cluster": -1.52, "HSE06-D3(BJ)": -1.42, "rev-vdW-DF2": -1.5, "RPBE": -1.32, "ωB97M-V on a cluster": -1.53}, {"member": "H₂O", "note": "Its own record lists a doubt.", "r²SCAN+rVV10": -1.36, "CCSD(T) on a cluster": -1.3, "HSE06-D3(BJ)": -1.21, "rev-vdW-DF2": -1.27, "RPBE": -0.94, "ωB97M-V on a cluster": -1.29}], "agreement": {"margin": 0.03, "all methods but CCSD(T) on a cluster and RPBE and ωB97M-V on a cluster": {"on_each_member's_sign": {"agree": 3, "disagree": 0}, "on_each_pair's_order": {"agree": 3, "disagree": 0}}, "all methods": {"on_each_member's_sign": {"agree": 3, "disagree": 0}, "on_each_pair's_order": {"agree": 3, "disagree": 0}}, "HSE06-D3(BJ) against r²SCAN+rVV10": {"on_each_member's_sign": {"agree": 3, "disagree": 0}, "on_each_pair's_order": {"agree": 3, "disagree": 0}, "mean_difference": 0.137, "mean_absolute_difference_as_percent_of_the_mean_size": 10.1, "mean_absolute_difference_in_changes_between_members_as_percent_of_their_mean_size": 27.6}, "rev-vdW-DF2 against r²SCAN+rVV10": {"on_each_member's_sign": {"agree": 3, "disagree": 0}, "on_each_pair's_order": {"agree": 3, "disagree": 0}, "mean_difference": 0.09, "mean_absolute_difference_as_percent_of_the_mean_size": 6.7, "mean_absolute_difference_in_changes_between_members_as_percent_of_their_mean_size": 13.8}, "CCSD(T) on a cluster against r²SCAN+rVV10": {"on_each_member's_sign": {"agree": 3, "disagree": 0}, "on_each_pair's_order": {"agree": 3, "disagree": 0}, "mean_difference": 0.0767, "mean_absolute_difference_as_percent_of_the_mean_size": 5.7, "mean_absolute_difference_in_changes_between_members_as_percent_of_their_mean_size": 8.6}, "RPBE against r²SCAN+rVV10": {"on_each_member's_sign": {"agree": 3, "disagree": 0}, "on_each_pair's_order": {"agree": 3, "disagree": 0}, "mean_difference": 0.377, "mean_absolute_difference_as_percent_of_the_mean_size": 28.0, "mean_absolute_difference_in_changes_between_members_as_percent_of_their_mean_size": 19.0}, "ωB97M-V on a cluster against r²SCAN+rVV10": {"on_each_member's_sign": {"agree": 3, "disagree": 0}, "on_each_pair's_order": {"agree": 3, "disagree": 0}, "mean_difference": 0.0633, "mean_absolute_difference_as_percent_of_the_mean_size": 4.7, "mean_absolute_difference_in_changes_between_members_as_percent_of_their_mean_size": 13.8}}}]}